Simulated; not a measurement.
{"formula": "Cs3Pu2Cl9", "space_group": "R-3c", "property": "magnetic ground state among collinear orders", "method": {"name": "r²SCAN+U (U = 1 eV on Pu)", "program": "dft", "known_error": "Our tests don't give its error for the magnetic order of a compound of Np or Pu, and it can choose the wrong order, or give one to a crystal that really has none."}, "notes": ["The moments are spins alone, and a site's is that within a sphere whose radius is about 0.4 of its atom's shortest bond.", "The values with spin–orbit coupling rest on a further run, with no atom moved and the spins started along c. All the others leave it out. A small change in an actinide's spin doesn't show that the coupling matters little.", "The moments on plutonium are the spins alone, without the orbital moment, which opposes the spin and is usually as large or larger. The real moments on plutonium, and their order, may be quite different, or they may vanish. With five 5f electrons plutonium's real moment is about 1 μB at most, and with six it is zero, so a larger spin here doesn't mean a larger real moment.", "With spin–orbit coupling a gap in r²SCAN+U is usually too narrow, so it needn't be nearer the real one than the gap without."], "caution": "Some of these results are doubtful; see the notes after them.", "structure": {"cell": {"a": 13.335, "c": 18.53}, "sites": [["Cs", "18e", 0.337, 0, 0.25], ["Pu", "12c", 0, 0, 0.1453], ["Cl", "18e", 0.8459, 0, 0.25], ["Cl", "36f", 0.0088, 0.1831, 0.4166]], "relaxed_in": "r²SCAN+U (U = 1 eV on Pu)", "starting_structure": "a calculated one from the Alexandria database"}, "values": {"magnetic_order": "ferromagnetic", "kind_of_order_is_decided_in_this_method": false, "net_moment_μB_per_formula_unit": 10.0, "magnetisation_T": 0.25, "site_moments_μB": {"Pu": 4.66}, "with_spin_orbit": {"sizes_of_spin_moments_μB": {"Pu": 4.49}, "net_spin_moment_μB_per_formula_unit": 9.7}, "without_it_on_the_same_k_points": {"sizes_of_spin_moments_μB": {"Pu": 4.66}, "net_spin_moment_μB_per_formula_unit": 10.0}, "list_of_orders": [{"order": "spins opposed in none of the Pu–Pu pairs at 3.88 Å, all at 5.38 Å and none at 7.71 Å", "energy_meV_per_magnetic_atom": 0.0}, {"order": "parallel spins", "energy_meV_per_magnetic_atom": 0}, {"order": "spins opposed in none of the Pu–Pu pairs at 3.88 Å, none at 5.38 Å and all at 7.71 Å", "energy_meV_per_magnetic_atom": 0.0}, {"order": "spins opposed in none of the Pu–Pu pairs at 3.88 Å, all at 5.38 Å and all at 7.71 Å", "energy_meV_per_magnetic_atom": 0.1}, {"order": "spins opposed in all of the Pu–Pu pairs at 3.88 Å, all at 5.38 Å and none at 7.71 Å", "energy_meV_per_magnetic_atom": 2.8}]}, "ground_state": {"method": "r²SCAN+U", "program": "dft", "energy_above_hull_meV_per_atom": 7}, "notes_on_the_results": {"notes": ["By their coarse meshes of k-points, the list's energies can be several meV off.", "The magnetic order is undecided, since the lowest states are too close to rank with confidence. One of them has opposed spins and no net moment, and the values are for another.", "This is the lowest state found from 11 collinear starts. The list's distances and energies, per Pu, are from rougher runs with fewer k-points, on the structure relaxed from parallel spins. With the full k-points, and relaxed only where that promised a gain, the best other state (spins opposed in none of the pairs at 3.88 Å, all at 5.38 Å and all at 7.71 Å) lies within 0.1 meV per Pu of it. In the rougher runs, an opposed order at +2.8 meV per Pu has a gap in r²SCAN+U that is 0.10 eV wider than parallel spins'. The list leaves out further states, from +1.4 up.", "An order of the f orbitals shifts atoms by up to 0.06 Å, which is averaged out in the structure that is given.", "The electrons with a U may settle in several states, and this is the lowest that a search found in this cell. The orbitals with a U have less symmetry than the starting structure, and the atoms were free to follow. A run that starts from free atoms' orbitals, with high parallel spins, ends instead in another insulating state. That lies 8 meV per atom above the lowest state that a search of the orbitals finds, with both on a starting guess that a learned potential had relaxed and DFT hadn't."]}}